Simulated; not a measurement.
{"material": "amorphous Si₈₃Ca₁₇ oxynitride with 5% N", "nominal_atomic_percent": {"Ca": 6.1, "N": 3.2, "O": 60.89, "Si": 29.8}, "how_its_cells_were_made": "The learned potential PET-MAD-S 1.6 cooled 6 melts of about 100 atoms (starting temperature 4100 to 4400 K) at 90 to 96 K/ps, with its pressure corrected to DFT's, to 45% of their starting temperature, and then to 300 K in a few ps. VASP, in r²SCAN+rVV10 without spin, then relaxed each glass's atoms and volume at 0 K. Springs kept the hot anions from pairing. So fast a quench leaves more disorder than a real glass has, and the composition may really crystallise or unmix.", "cell": "Number 3 of 6. One cell's values scatter about the glass's.", "atoms_in_the_cell": {"Ca": 6, "N": 4, "O": 60, "Si": 30}, "structure": {"method": "A learned potential's quench, last relaxed in r²SCAN+rVV10 by our DFT code.", "cubic_cell_side_angstrom": 11.277, "positions_angstrom": {"Ca": [[7.23, 0.6, 10.59], [9.37, 0.58, 7.92], [0.78, 4.09, 11.27], [6.48, 1.29, 6.56], [2.63, 0.91, 6.65], [9.0, 6.06, 10.58]], "N": [[7.85, 2.51, 1.38], [4.48, 0.26, 8.27], [1.05, 8.6, 11.05], [4.79, 10.65, 3.01]], "O": [[1.0, 9.57, 5.92], [9.74, 4.39, 0.49], [8.03, 7.78, 8.06], [10.57, 2.06, 0.98], [2.23, 6.57, 1.31], [4.41, 1.19, 5.17], [9.67, 3.67, 3.01], [6.4, 7.63, 10.1], [0.1, 2.25, 9.76], [3.48, 8.38, 2.68], [2.3, 10.58, 3.97], [10.03, 6.87, 6.57], [8.03, 4.26, 5.07], [7.08, 9.18, 3.54], [3.87, 1.74, 2.5], [11.01, 7.16, 1.95], [5.76, 6.38, 7.83], [0.41, 0.09, 7.76], [5.5, 4.87, 5.72], [5.63, 8.93, 7.91], [2.54, 3.07, 0.63], [3.54, 5.02, 7.56], [6.93, 2.91, 10.22], [1.17, 5.75, 6.79], [9.81, 2.34, 5.26], [7.13, 11.09, 8.4], [1.07, 8.83, 8.42], [7.47, 6.92, 2.22], [7.09, 6.78, 4.78], [6.31, 4.8, 3.22], [7.09, 11.2, 1.69], [6.37, 1.55, 3.58], [5.83, 3.75, 8.03], [2.7, 10.6, 10.07], [10.02, 9.39, 7.38], [4.01, 8.07, 0.02], [1.47, 4.21, 9.02], [0.18, 9.26, 3.34], [10.39, 7.43, 9.11], [8.94, 0.89, 3.24], [6.95, 5.04, 0.62], [2.01, 6.69, 9.07], [4.85, 6.31, 1.73], [9.38, 0.62, 10.27], [2.46, 10.35, 1.38], [0.44, 6.97, 4.55], [9.32, 7.83, 3.85], [10.62, 4.75, 5.18], [8.1, 4.94, 8.99], [8.5, 0.21, 5.79], [0.48, 11.27, 11.26], [1.17, 2.54, 7.04], [6.1, 8.92, 1.18], [5.23, 3.22, 0.96], [2.58, 1.81, 9.08], [5.61, 10.09, 10.24], [11.05, 0.2, 4.62], [0.26, 6.3, 10.84], [8.01, 2.4, 7.86], [4.27, 1.19, 11.04]], "Si": [[9.54, 0.82, 4.76], [5.13, 5.0, 7.3], [5.49, 8.66, 10.99], [6.47, 7.65, 8.43], [1.25, 2.61, 8.6], [11.22, 6.08, 5.82], [0.35, 9.84, 7.41], [10.74, 1.17, 10.86], [9.52, 3.76, 4.62], [0.76, 7.67, 9.56], [6.72, 3.43, 0.45], [1.67, 10.19, 11.24], [0.83, 7.23, 0.76], [2.06, 5.42, 8.09], [3.65, 7.33, 1.44], [4.78, 1.03, 3.63], [7.35, 3.58, 8.71], [3.56, 0.64, 9.64], [3.23, 10.0, 2.75], [6.22, 9.97, 2.4], [7.74, 7.71, 3.62], [9.48, 3.18, 1.47], [9.6, 7.87, 7.75], [5.68, 10.43, 8.58], [10.87, 7.77, 3.44], [7.56, 1.27, 2.52], [0.78, 10.24, 4.47], [6.74, 5.17, 4.74], [3.86, 2.31, 0.94], [6.35, 5.78, 1.94]]}}, "density": {"method": "The volume that VASP's r²SCAN+rVV10 gave after the learned potential's quench.", "known_error": "It was 4% from the measured density (root mean square) in 45 oxide glasses and dense films.", "g_per_cm3": 2.43}, "thermal_conductivity": {"method": "Calculated by the harmonic theory of Allen and Feldman, in r²SCAN+rVV10 without spin, by our plane-wave PAW DFT code. That relaxed the cell's atoms again at its volume, to 0.003 eV/Å, and found its force constants by perturbation theory, at 500 eV and Γ. They were interpolated to 4×4×4 wavevectors, with the long-ranged forces of the Born charges. A mode's diffusivity sums its couplings to the others by the heat flux, and we gave that sum's delta function a Gaussian's standard deviation of 1.4 meV, which is four spacings of the lower half of the modes. The modes have Bose–Einstein statistics, and the structure is frozen at every temperature. Anharmonicity, the long free paths of sound waves, any electrons' heat and a film's interfaces are left out.", "known_error": "It usually reads low, and it failed its check on films. For about 55 bulk oxide glasses at room temperature, it gave a median 0.8 of the measured value, and 0.65 to 1.1 for eight in ten. About a quarter of those were measured as diffusivities, which we multiplied by our own heat capacities. For 19 oxide and nitride films the median was 0.8 too, but that range was 0.5 to 1.6, and it predicted the changes between one laboratory's films no better than assuming none. In–Zn and In–Ga–Zn oxides read 0.45 to 0.75, and no oxide of Hf or Zr could be checked. Other temperatures are nearly unchecked, and the cold values can be much lower still, as Si₃N₄'s was at 100 K.", "at_300_k_w_per_m_k": 0.923, "along_x_y_and_z_at_300_k_w_per_m_k": [0.976, 0.908, 0.886], "by_temperature_w_per_m_k": {"100 K": 0.473, "150 K": 0.651, "200 K": 0.773, "250 K": 0.859, "300 K": 0.923, "400 K": 1.01, "500 K": 1.07, "600 K": 1.1}}, "dielectric_response": {"method": "Perturbation theory in r²SCAN+rVV10 by our DFT code, on a shifted 2×2×2 mesh, with the ions' part from the harmonic modes at Γ. One soft mode can dominate that part in a cell.", "known_error": "These weren't themselves checked against measurements. In 356 oxide cells both constants were a median 2% above those of a method in VASP, whose static constant erred by about 25% against measured oxides. That one was 1.6 to 1.8 times too high for five of nine films with much La or Zr, and only 0.4 to 0.6 of the four highest measured constants, those of Nb₂O₅, SrTa₂O₆, LaLuO₃ and a bismuth borate.", "electronic_dielectric_constant": 2.38, "static_dielectric_constant": 5.39, "mean_born_charges_e": {"Ca": 2.33, "N": -1.99, "O": -1.7, "Si": 3.2}}, "run_times": ["r²SCAN+rVV10 relaxation, perturbation theory with a field and Allen–Feldman sums in our DFT code (100 atoms): 400 s on 16 vCPUs (AMD EPYC)."]}